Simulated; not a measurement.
{"subject": "Diffusion of Ir along the (11-22)[1-100] symmetric tilt boundary of Ru (hcp)", "series": ["Solutes and the host's own atoms diffusing along the (11-22)[1-100] symmetric tilt boundary of Ru (hcp), in which the moving element changes", "Diffusion of Ir along grain boundaries of Ru (hcp), in which the boundary changes", "Diffusion of Ir along the (11-22)[1-100] symmetric tilt boundary of metals, in which the host changes"], "method": "Plane-wave PAW r²SCAN, at a cutoff of 570 eV, with no spin–orbit coupling, zero-point energy, tunnelling or entropy. The periodic cell has 176 sites and one defect, 10.1 Å from its images. Its size is fixed, as are the atoms at its second boundary, 12.7 Å away. The perfect crystal's cell has 96 sites, and meshes that are about as dense. A learned potential proposed the defect's forms and the hops between them, some of several atoms at once, within about 4.5 Å of the boundary. An optimiser of ours then relaxed on r²SCAN's forces the forms that might be lowest, and the forms and saddles of the lowest routes, aiming at 0.03 eV/Å, on 4 k-points and with a Gaussian smearing of 0.25 eV. Those runs had no spin. It passed by those of the host's hops that the potential, corrected by the case's DFT results, put about 0.3 eV or more under their route's top. Hops in which atoms pass from site to site in a ring round the cell were left out. Each relaxed hop was traced from end to end, in steps that move no atom by more than about 1 Å, so a short one may have no points but its ends and its top. No frequencies were calculated. Each energy is a single point on 25 k-points, with a search for lower electronic states, extrapolated from a smearing of 0.15 eV. There the program solves a few k-points and interpolates to the rest, and the search's trials take a coarser mesh. The other methods are such single points on r²SCAN's deciding structures, on 25 k-points, scaled to their own volume of Ru: PBEsol (360 eV, lengths × 0.9954) and RPBE (360 eV, lengths × 1.0116). Lengths, charges and moments are r²SCAN's. A route is a chain of hops that carries Ir on without end, at least partly along the named direction, and its migration barrier is its highest point over that defect's lowest form. A guest and its vacancy or extra atom travel together, within about half the cell's width, so routes on which they part are left out. Each activation energy counts from the lowest state in its own cell, so where the boundary binds the mover it can have a higher one than the crystal and still carry more. An activation energy adds the cost of forming that defect from the lowest state of Ir in the same cell, with the host's atoms taken from or given to the perfect crystal.", "known_errors": "In random cases without a gap, a second search, twice as hard and on another potential, changed the easiest direction's value by 0.03 eV on average (2% of the mean value), and by over 0.1 eV in 4 of 32, and the other direction's by 0.02 eV on average (1% of the mean value), and by over 0.1 eV in 3 of 32. In tests, mostly of metals' grain boundaries, a new search in a cell of about twice the area changed the easiest direction's value by 0.15 eV on average (8% of the mean value), and by over 0.1 eV in 7 of 12, and the other direction's by 0.13 eV on average (6% of the mean value), and by over 0.1 eV in 3 of 11. One ordered boundary or interface at 0 K isn't a real one, which is more disordered and has many routes.", "lab_check": "This sort missed its lab check, of activation energies in metals. Differences between guests in one metal were off by 0.41 eV, or 148% of their measured size. Differences between metals' self-diffusion were off by 0.50 eV, or 54% of their measured size. Most guests' measurements are of the triple product, which includes segregation, and were compared with the route's top over the guest in the perfect crystal. The median of three of our higher-energy boundaries stood for a polycrystal. Each was taken in its easiest direction, though a real polycrystal needs the harder ones too.", "clean_boundary": {"method": "r²SCAN", "crystal": "hcp", "disorientation_deg": 64.8, "energy_J_m2": 0.768, "excess_volume_A": 0.13, "work_of_separation_J_m2": 6.07, "roomiest_hole_radius_A": 2.03, "roomiest_hole_radius_in_the_bulk_A": 1.89, "repeat_in_coincidence_cells": 1, "found_by": "A search of 2,347 trials on interatomic potentials, ranked by the learned PET-MAD, varied the grains' slide, the boundary's number of atoms and its repeat, at the crystal's composition. r²SCAN relaxed the lowest candidates, and this is the lowest of those that ended soundly, or the simplest that ties with it."}, "in_the_perfect_crystal": [{"defect": "Ir on a site", "searched": {"PET-MAD": {"starts": 5, "forms": 1}, "r²SCAN": {"forms": 1}}, "forms": [{"form": "A", "Ir": {"neighbours_A": {"Ru": [2.65, 2.65, 2.65, 2.65, 2.65, 2.65, 2.71, 2.71, 2.71, 2.71, 2.71, 2.71]}, "next_atom_beyond_those_A": 3.78, "Voronoi_volume_A3": 13.6, "from_the_nearest_Ru_site_A": 0.0, "Bader_charge_e": -0.43}, "over_the_lowest_form_eV": {"r²SCAN": 0.0}}], "lowest_form_over_the_lowest_state_of_Ir_here_eV": {"r²SCAN": 0.0, "PBEsol": 0.0, "RPBE": 0.0}}, {"defect": "Ir in place of Ru, with one Ru vacancy", "searched": {"PET-MAD": {"starts": 40, "forms": 11, "paths": 33}, "r²SCAN": {"forms": 10, "paths": 3, "further_tops_looked_at": 1}}, "forms": [{"form": "A", "Ir": {"neighbours_A": {"Ru": [2.64, 2.64, 2.64, 2.65, 2.66, 2.66, 2.69, 2.7, 2.71, 2.72, 2.73]}, "next_atom_beyond_those_A": 3.75, "Voronoi_volume_A3": 14.6, "from_the_nearest_Ru_site_A": 0.01, "Bader_charge_e": -0.43}, "emptiest_Ru_site_before_it_was_emptied": {"neighbours_A": {"Ru": [2.64, 2.64, 2.64, 2.64, 2.64, 2.64, 2.7, 2.7, 2.7, 2.7, 2.7, 2.7]}, "next_atom_beyond_those_A": 3.78, "Voronoi_volume_A3": 13.5}, "nearest_atom_to_that_site_now_A": 2.61, "Ir_to_that_A": 2.69, "over_the_lowest_form_eV": {"r²SCAN": 0.0}}, {"form": "B", "Ir": {"neighbours_A": {"Ru": [2.64, 2.64, 2.64, 2.65, 2.65, 2.67, 2.67, 2.7, 2.7, 2.74, 2.74]}, "next_atom_beyond_those_A": 3.76, "Voronoi_volume_A3": 14.7, "from_the_nearest_Ru_site_A": 0.03, "Bader_charge_e": -0.42}, "emptiest_Ru_site_before_it_was_emptied": {"neighbours_A": {"Ru": [2.64, 2.64, 2.64, 2.64, 2.64, 2.64, 2.7, 2.7, 2.7, 2.7, 2.7, 2.7]}, "next_atom_beyond_those_A": 3.78, "Voronoi_volume_A3": 13.5}, "nearest_atom_to_that_site_now_A": 2.61, "Ir_to_that_A": 2.61, "over_the_lowest_form_eV": {"r²SCAN": 0.02}}, {"form": "C", "Ir": {"neighbours_A": {"Ru": [2.64, 2.64, 2.65, 2.66, 2.66, 2.66, 2.7, 2.7, 2.71, 2.71, 2.71, 2.72]}, "next_atom_beyond_those_A": 3.78, "Voronoi_volume_A3": 13.6, "from_the_nearest_Ru_site_A": 0.02, "Bader_charge_e": -0.45}, "emptiest_Ru_site_before_it_was_emptied": {"neighbours_A": {"Ru": [2.64, 2.64, 2.64, 2.64, 2.64, 2.64, 2.7, 2.7, 2.7, 2.7, 2.7, 2.7]}, "next_atom_beyond_those_A": 3.78, "Voronoi_volume_A3": 13.5}, "nearest_atom_to_that_site_now_A": 2.61, "Ir_to_that_A": 3.77, "over_the_lowest_form_eV": {"r²SCAN": 0.08}}], "lowest_form_over_the_lowest_state_of_Ir_here_eV": {"r²SCAN": 2.78, "PBEsol": 3.01, "RPBE": 2.62}, "main_hops": [{"hop": 1, "between_forms": ["A", "A"], "atoms_that_move_A": [["Ru", 2.68]], "Ru_at_the_top": {"neighbours_A": {"Ru": [2.43, 2.43, 2.51, 2.83, 2.83, 2.83, 2.83], "Ir": [2.44]}, "next_atom_beyond_those_A": 3.51, "Voronoi_volume_A3": 16.8, "Bader_charge_e": 0.13}, "top_over_its_two_ends_eV": {"r²SCAN": [2.52, 2.52]}, "top_over_the_lowest_form_eV": {"r²SCAN": 2.52}}, {"hop": 2, "between_forms": ["A", "A"], "atoms_that_move_A": [["Ir", 2.68]], "Ir_at_the_top": {"neighbours_A": {"Ru": [2.42, 2.46, 2.46, 2.56, 2.79, 2.79, 2.79, 2.79]}, "next_atom_beyond_those_A": 3.48, "Voronoi_volume_A3": 16.8, "Bader_charge_e": -0.31}, "top_over_its_two_ends_eV": {"r²SCAN": [2.61, 2.61]}, "top_over_the_lowest_form_eV": {"r²SCAN": 2.61}}], "lowest_route_in_any_direction": {"hops_in_a_repeat": 4, "repeat_A": 2.7, "highest_hop": 2, "migration_barrier_eV": {"r²SCAN": 2.61, "PBEsol": 2.69, "RPBE": 2.4}}}, {"defect": "Ir as an interstitial, or on a site beside an interstitial Ru atom", "not_calculated": "The learned potential put this defect's forms, and any routes that it found, over 1 eV above another's."}], "at_the_boundary": [{"defect": "Ir on a site", "searched": {"PET-MAD": {"starts": 20, "forms": 4}, "r²SCAN": {"forms": 4}}, "forms": [{"form": "A", "Ir": {"height_A": 0.0, "neighbours_A": {"Ru": [2.65, 2.67, 2.68, 2.68, 2.7, 2.7, 2.73, 2.73, 2.75, 2.75, 2.76, 2.76]}, "next_atom_beyond_those_A": 3.8, "Voronoi_volume_A3": 14.4, "from_the_nearest_Ru_site_A": 0.01, "Bader_charge_e": -0.45}, "over_the_lowest_form_eV": {"r²SCAN": 0.0}}, {"form": "B", "Ir": {"height_A": 2.32, "neighbours_A": {"Ru": [2.62, 2.66, 2.66, 2.66, 2.67, 2.67, 2.68, 2.7, 2.72, 2.72, 2.74, 2.74]}, "next_atom_beyond_those_A": 3.74, "Voronoi_volume_A3": 13.7, "from_the_nearest_Ru_site_A": 0.0, "Bader_charge_e": -0.44}, "over_the_lowest_form_eV": {"r²SCAN": 0.04}}, {"form": "C", "Ir": {"height_A": 3.51, "neighbours_A": {"Ru": [2.64, 2.65, 2.65, 2.65, 2.65, 2.66, 2.68, 2.7, 2.7, 2.71, 2.72, 2.74]}, "next_atom_beyond_those_A": 3.76, "Voronoi_volume_A3": 13.6, "from_the_nearest_Ru_site_A": 0.0, "Bader_charge_e": -0.43}, "over_the_lowest_form_eV": {"r²SCAN": 0.06}}], "lowest_form_over_the_lowest_state_of_Ir_here_eV": {"r²SCAN": 0.0, "PBEsol": 0.0, "RPBE": 0.0}}, {"defect": "Ir in place of Ru, with one Ru vacancy", "searched": {"PET-MAD": {"starts": 164, "forms": 135, "paths": 250}, "r²SCAN": {"forms": 33, "paths": 12, "further_tops_looked_at": 7}}, "forms": [{"form": "A", "Ir": {"height_A": 0.0, "neighbours_A": {"Ru": [2.64, 2.67, 2.67, 2.68, 2.68, 2.69, 2.71, 2.72, 2.74, 2.75, 2.76]}, "next_atom_beyond_those_A": 3.75, "Voronoi_volume_A3": 15.1, "from_the_nearest_Ru_site_A": 0.02, "Bader_charge_e": -0.46}, "emptiest_Ru_site_before_it_was_emptied": {"height_A": 1.25, "neighbours_A": {"Ru": [2.5, 2.61, 2.63, 2.65, 2.65, 2.67, 2.67, 2.67, 2.68, 2.75, 2.76]}, "next_atom_beyond_those_A": 3.64, "Voronoi_volume_A3": 13.8}, "nearest_atom_to_that_site_now_A": 2.37, "Ir_to_that_A": 2.74, "over_the_lowest_form_eV": {"r²SCAN": 0.0}}, {"form": "B", "Ir": {"height_A": 2.31, "neighbours_A": {"Ru": [2.63, 2.64, 2.65, 2.66, 2.67, 2.68, 2.69, 2.71, 2.71, 2.72, 2.76]}, "next_atom_beyond_those_A": 3.75, "Voronoi_volume_A3": 14.8, "from_the_nearest_Ru_site_A": 0.03, "Bader_charge_e": -0.43}, "emptiest_Ru_site_before_it_was_emptied": {"height_A": 1.25, "neighbours_A": {"Ru": [2.5, 2.61, 2.63, 2.65, 2.65, 2.67, 2.67, 2.67, 2.68, 2.75, 2.76]}, "next_atom_beyond_those_A": 3.64, "Voronoi_volume_A3": 13.8}, "nearest_atom_to_that_site_now_A": 2.36, "Ir_to_that_A": 2.58, "over_the_lowest_form_eV": {"r²SCAN": 0.04}}, {"form": "C", "Ir": {"height_A": 2.33, "neighbours_A": {"Ru": [2.64, 2.65, 2.65, 2.66, 2.67, 2.68, 2.7, 2.7, 2.71, 2.72, 2.73]}, "next_atom_beyond_those_A": 3.73, "Voronoi_volume_A3": 14.7, "from_the_nearest_Ru_site_A": 0.02, "Bader_charge_e": -0.44}, "emptiest_Ru_site_before_it_was_emptied": {"height_A": 1.25, "neighbours_A": {"Ru": [2.5, 2.61, 2.63, 2.65, 2.65, 2.67, 2.67, 2.67, 2.68, 2.75, 2.76]}, "next_atom_beyond_those_A": 3.64, "Voronoi_volume_A3": 13.8}, "nearest_atom_to_that_site_now_A": 2.36, "Ir_to_that_A": 2.66, "over_the_lowest_form_eV": {"r²SCAN": 0.04}}, {"form": "D", "Ir": {"height_A": 1.26, "neighbours_A": {"Ru": [2.52, 2.61, 2.62, 2.63, 2.63, 2.67, 2.67, 2.7, 2.74, 2.79]}, "next_atom_beyond_those_A": 3.53, "Voronoi_volume_A3": 15.2, "from_the_nearest_Ru_site_A": 0.04, "Bader_charge_e": -0.39}, "emptiest_Ru_site_before_it_was_emptied": {"height_A": 1.25, "neighbours_A": {"Ru": [2.5, 2.61, 2.63, 2.65, 2.65, 2.67, 2.67, 2.67, 2.68, 2.75, 2.76]}, "next_atom_beyond_those_A": 3.64, "Voronoi_volume_A3": 13.8}, "nearest_atom_to_that_site_now_A": 2.36, "Ir_to_that_A": 2.61, "over_the_lowest_form_eV": {"r²SCAN": 0.11}}, {"form": "E", "Ir": {"height_A": 1.23, "neighbours_A": {"Ru": [2.49, 2.61, 2.63, 2.66, 2.68, 2.69, 2.71, 2.72, 2.74, 2.77]}, "next_atom_beyond_those_A": 3.48, "Voronoi_volume_A3": 15.3, "from_the_nearest_Ru_site_A": 0.07, "Bader_charge_e": -0.4}, "emptiest_Ru_site_before_it_was_emptied": {"height_A": 1.25, "neighbours_A": {"Ru": [2.5, 2.61, 2.63, 2.65, 2.65, 2.67, 2.67, 2.67, 2.68, 2.75, 2.76]}, "next_atom_beyond_those_A": 3.64, "Voronoi_volume_A3": 13.8}, "nearest_atom_to_that_site_now_A": 2.36, "Ir_to_that_A": 2.59, "over_the_lowest_form_eV": {"r²SCAN": 0.14}}, {"form": "F", "Ir": {"height_A": 1.25, "neighbours_A": {"Ru": [2.51, 2.63, 2.63, 2.65, 2.65, 2.66, 2.67, 2.67, 2.68, 2.77]}, "next_atom_beyond_those_A": 3.63, "Voronoi_volume_A3": 15.1, "from_the_nearest_Ru_site_A": 0.01, "Bader_charge_e": -0.41}, "emptiest_Ru_site_before_it_was_emptied": {"height_A": 0.0, "neighbours_A": {"Ru": [2.65, 2.65, 2.67, 2.67, 2.69, 2.69, 2.73, 2.73, 2.75, 2.75, 2.76, 2.76]}, "next_atom_beyond_those_A": 3.81, "Voronoi_volume_A3": 14.2}, "nearest_atom_to_that_site_now_A": 2.61, "Ir_to_that_A": 2.76, "over_the_lowest_form_eV": {"r²SCAN": 0.38}}], "lowest_form_over_the_lowest_state_of_Ir_here_eV": {"r²SCAN": 2.24, "PBEsol": 2.44, "RPBE": 2.11}, "main_hops": [{"hop": 1, "between_forms": ["one that isn't listed", "one that isn't listed"], "atoms_that_move_A": [["Ru", 2.54]], "Ru_at_the_top": {"height_A": 1.07, "neighbours_A": {"Ru": [2.42, 2.52, 2.54, 2.66, 2.75, 2.89, 3.04], "Ir": [2.53]}, "next_atom_beyond_those_A": 3.23, "Voronoi_volume_A3": 16.8, "Bader_charge_e": 0.11}, "top_over_the_lowest_form_eV": {"r²SCAN": 1.19}}, {"hop": 2, "between_forms": ["E", "D"], "atoms_that_move_A": [["Ir", 2.55]], "Ir_at_the_top": {"height_A": 1.04, "neighbours_A": {"Ru": [2.46, 2.51, 2.54, 2.55, 2.64, 2.74, 2.87, 3.01]}, "next_atom_beyond_those_A": 3.22, "Voronoi_volume_A3": 16.8, "Bader_charge_e": -0.33}, "top_over_its_two_ends_eV": {"r²SCAN": [1.14, 1.17]}, "top_over_the_lowest_form_eV": {"r²SCAN": 1.28}}, {"hop": 3, "between_forms": ["one that isn't listed", "one that isn't listed"], "atoms_that_move_A": [["Ir", 2.6]], "Ir_at_the_top": {"height_A": 0.0, "neighbours_A": {"Ru": [2.5, 2.51, 2.66, 2.66, 2.71, 2.71, 2.72, 2.72]}, "next_atom_beyond_those_A": 3.52, "Voronoi_volume_A3": 17.6, "Bader_charge_e": -0.35}, "top_over_the_lowest_form_eV": {"r²SCAN": 1.99}}, {"hop": 4, "between_forms": ["F", "A"], "atoms_that_move_A": [["Ir", 2.75]], "Ir_at_the_top": {"height_A": 0.73, "neighbours_A": {"Ru": [2.39, 2.46, 2.5]}, "next_atom_beyond_those_A": 2.77, "Voronoi_volume_A3": 17.6, "Bader_charge_e": -0.3}, "top_over_its_two_ends_eV": {"r²SCAN": [1.72, 2.1]}, "top_over_the_lowest_form_eV": {"r²SCAN": 2.1}}], "lowest_route_along_[1-100]": {"hops_in_a_repeat": 22, "repeat_A": {"[1-100]": 4.69, "[11-2-3]": 5.05}, "highest_hop": 4, "migration_barrier_eV": {"r²SCAN": 2.1, "PBEsol": 2.16, "RPBE": 1.93}}, "lowest_route_along_[11-2-3]": {"hops_in_a_repeat": 10, "repeat_A": {"[1-100]": 0.0, "[11-2-3]": 5.05}, "highest_hop": 2, "migration_barrier_eV": {"r²SCAN": 1.28, "PBEsol": 1.3, "RPBE": 1.17}}}, {"defect": "Ir as an interstitial, or on a site beside an interstitial Ru atom", "not_calculated": "The learned potential put this defect's forms, and any routes that it found, over 1 eV above another's."}], "result": {"in the perfect crystal": {"carried_in_r²SCAN_by": "Ir in place of Ru, with one Ru vacancy", "activation_energy_eV": {"r²SCAN": 5.39, "PBEsol": 5.7, "RPBE": 5.02}}, "along [1-100]": {"carried_in_r²SCAN_by": "Ir in place of Ru, with one Ru vacancy", "activation_energy_eV": {"r²SCAN": 4.34, "PBEsol": 4.61, "RPBE": 4.04}}, "along [11-2-3]": {"carried_in_r²SCAN_by": "Ir in place of Ru, with one Ru vacancy", "activation_energy_eV": {"r²SCAN": 3.52, "PBEsol": 3.74, "RPBE": 3.27}}, "segregation_energy_eV_negative_if_bound": {"r²SCAN": -0.03, "PBEsol": -0.02, "RPBE": -0.02}, "easiest_top_over_the_lowest_state_in_the_perfect_crystal_eV": {"r²SCAN": 3.49, "PBEsol": 3.72, "RPBE": 3.25}, "easiest_direction_less_the_perfect_crystal_eV": {"r²SCAN": -1.87, "PBEsol": -1.96, "RPBE": -1.75}, "agreement": "The methods agree on the sign. In r²SCAN, PBEsol and RPBE the activation energy is lower along the boundary. They span 0.21 eV, or 11% of the largest.", "with_the_segregation_energy_counted": {"about": "That difference plus the segregation energy is the change in the activation energy of the flux of Ir, while it's dilute and in equilibrium with the perfect crystal. A strongly bound one soon fills its sites, and then gains less.", "easiest_direction_less_the_perfect_crystal_eV": {"r²SCAN": -1.9, "PBEsol": -1.98, "RPBE": -1.77}, "agreement": "The methods agree on the sign. In r²SCAN, PBEsol and RPBE that flux has a lower activation energy along the boundary. They span 0.21 eV, or 11% of the largest."}, "log10_rates": {"about": "The common logarithm of (kT/h) exp(−E/kT), per second, with that activation energy as E. The prefactor is assumed, and entropies and correlation are left out, so it may be off by a few powers of ten.", "at_100_C": {"easiest direction": {"r²SCAN": -34.7, "PBEsol": -37.6, "RPBE": -31.3, "spread": 6.3}, "perfect crystal": {"r²SCAN": -59.9, "PBEsol": -64.1, "RPBE": -54.9, "spread": 9.2}}, "at_400_C": {"easiest direction": {"r²SCAN": -13.2, "PBEsol": -14.9, "RPBE": -11.3, "spread": 3.6}, "perfect crystal": {"r²SCAN": -27.2, "PBEsol": -29.5, "RPBE": -24.4, "spread": 5.1}}}}, "structures": {"of": "Ir in place of Ru, with one Ru vacancy, at the boundary, relaxed in r²SCAN", "cell_A": [[9.3673, 5.0477, 0.0], [0.0, 10.0955, 0.0], [0.0, 0.0, 25.3809]], "boundary_at_z_A": 12.69, "symbols": "Ru Ru Ru Ru Ru Ru Ru Ru Ru Ru Ru Ru Ru Ru Ru Ru Ru Ru Ru Ru Ru Ru Ru Ru Ru Ru Ru Ru Ru Ru Ru Ru Ru Ru Ru Ru Ru Ru Ru Ru Ru Ru Ru Ru Ru Ru Ru Ru Ru Ru Ru Ru Ru Ru Ru Ru Ru Ru Ru Ru Ru Ru Ru Ru Ru Ru Ru Ru Ru Ru Ru Ru Ru Ru Ru Ru Ru Ru Ru Ru Ru Ru Ru Ru Ru Ru Ru Ru Ru Ru Ru Ru Ru Ru Ru Ru Ru Ru Ru Ru Ru Ru Ru Ru Ru Ru Ru Ru Ru Ru Ru Ru Ru Ru Ru Ru Ru Ru Ru Ru Ru Ru Ru Ru Ru Ru Ru Ru Ru Ru Ru Ru Ru Ru Ru Ru Ru Ru Ru Ru Ru Ru Ru Ru Ru Ru Ru Ru Ru Ru Ru Ru Ru Ru Ru Ru Ru Ru Ru Ru Ru Ru Ru Ru Ru Ru Ru Ru Ru Ru Ru Ru Ru Ru Ir", "lowest_form_A": [[0.76, 2.33, 0.0], [1.58, 4.86, 0.0], [3.11, 3.06, 1.25], [3.92, 0.54, 1.25], [3.11, 3.06, 24.13], [3.92, 0.54, 24.13], [0.76, 7.38, 0.0], [1.58, 9.9, 0.0], [3.11, 8.11, 1.25], [3.92, 5.59, 1.25], [3.11, 8.11, 24.13], [3.92, 5.59, 24.13], [5.45, 7.38, 0.0], [6.26, 9.9, 0.0], [7.79, 8.11, 1.25], [8.6, 5.59, 1.25], [7.79, 8.11, 24.13], [8.6, 5.59, 24.13], [5.45, 12.43, 0.0], [6.26, 14.95, 0.0], [7.79, 13.16, 1.25], [8.6, 10.64, 1.25], [7.79, 13.16, 24.13], [8.6, 10.64, 24.13], [1.58, 1.25, 2.33], [0.76, 3.77, 2.33], [3.91, 1.97, 3.51], [3.12, 4.5, 3.51], [1.56, 2.69, 4.63], [0.78, 0.17, 4.63], [3.91, 3.43, 5.79], [3.12, 0.91, 5.79], [0.79, 1.62, 6.92], [1.57, 4.14, 6.92], [3.13, 2.35, 8.06], [3.91, 4.87, 8.07], [0.78, 3.08, 9.19], [1.6, 0.56, 9.2], [3.92, 1.26, 10.36], [3.12, 3.79, 10.37], [1.57, 1.99, 11.44], [0.77, 4.51, 11.44], [3.1, 0.18, 12.68], [1.56, 1.98, 13.94], [0.76, 4.51, 13.93], [3.09, 3.81, 15.02], [3.91, 1.27, 15.01], [0.77, 3.07, 16.19], [1.56, 0.55, 16.19], [3.12, 2.35, 17.31], [3.91, 4.86, 17.3], [0.78, 1.62, 18.47], [1.56, 4.14, 18.47], [3.9, 3.43, 19.59], [3.12, 0.9, 19.59], [1.56, 2.69, 20.75], [0.78, 0.17, 20.75], [3.91, 1.97, 21.87], [3.12, 4.5, 21.87], [0.76, 3.77, 23.05], [1.58, 1.25, 23.05], [1.58, 6.3, 2.32], [0.76, 8.82, 2.33], [3.91, 7.02, 3.51], [3.12, 9.54, 3.51], [1.57, 7.74, 4.63], [0.78, 5.22, 4.63], [3.91, 8.48, 5.79], [3.12, 5.95, 5.79], [0.78, 6.67, 6.91], [1.57, 9.19, 6.91], [3.13, 7.39, 8.08], [3.91, 9.93, 8.07], [0.79, 8.13, 9.2], [1.55, 5.6, 9.21], [3.94, 6.31, 10.38], [3.12, 8.84, 10.36], [1.58, 7.04, 11.44], [0.78, 9.56, 11.44], [3.92, 7.77, 12.68], [3.1, 5.25, 12.7], [1.57, 7.04, 13.94], [0.77, 9.55, 13.93], [3.1, 8.84, 15.02], [3.92, 6.32, 15.01], [0.77, 8.12, 16.19], [1.56, 5.6, 16.19], [3.12, 7.4, 17.31], [3.9, 9.93, 17.3], [0.78, 6.66, 18.47], [1.56, 9.19, 18.47], [3.9, 8.48, 19.59], [3.12, 5.95, 19.59], [1.56, 7.74, 20.75], [0.78, 5.22, 20.75], [3.91, 7.02, 21.87], [3.12, 9.54, 21.87], [0.76, 8.82, 23.05], [1.58, 6.3, 23.06], [6.26, 6.3, 2.33], [5.45, 8.82, 2.33], [8.59, 7.02, 3.51], [7.8, 9.54, 3.51], [6.25, 7.74, 4.63], [5.47, 5.22, 4.63], [8.59, 8.48, 5.79], [7.81, 5.94, 5.8], [5.47, 6.67, 6.92], [6.25, 9.2, 6.94], [7.81, 7.4, 8.07], [8.59, 9.93, 8.07], [5.46, 8.13, 9.2], [6.26, 5.6, 9.2], [8.6, 6.31, 10.36], [7.79, 8.85, 10.38], [6.26, 7.04, 11.44], [5.51, 9.61, 11.48], [8.6, 7.76, 12.69], [7.79, 5.23, 12.67], [6.26, 7.03, 13.94], [5.45, 9.55, 13.94], [7.79, 8.84, 15.01], [8.6, 6.31, 15.01], [5.46, 8.12, 16.19], [6.25, 5.6, 16.18], [7.8, 7.4, 17.3], [8.58, 9.93, 17.31], [5.46, 6.66, 18.47], [6.24, 9.2, 18.46], [8.59, 8.48, 19.59], [7.8, 5.95, 19.59], [6.24, 7.74, 20.75], [5.46, 5.22, 20.75], [8.59, 7.02, 21.87], [7.8, 9.54, 21.87], [5.45, 8.82, 23.05], [6.26, 6.3, 23.05], [6.26, 11.34, 2.33], [5.45, 13.87, 2.33], [8.59, 12.07, 3.51], [7.8, 14.59, 3.51], [6.25, 12.78, 4.63], [5.47, 10.27, 4.63], [8.59, 13.52, 5.79], [7.81, 11.01, 5.79], [5.46, 11.72, 6.91], [6.24, 14.24, 6.92], [7.81, 12.44, 8.08], [8.59, 14.97, 8.08], [5.49, 13.17, 9.23], [6.26, 10.66, 9.19], [8.59, 11.38, 10.36], [7.76, 13.89, 10.38], [5.47, 14.57, 11.42], [8.61, 12.8, 12.69], [7.78, 10.3, 12.67], [6.23, 12.07, 13.81], [5.45, 14.6, 13.92], [7.77, 13.88, 14.98], [8.6, 11.37, 15.0], [5.47, 13.16, 16.15], [6.25, 10.66, 16.15], [7.8, 12.45, 17.3], [8.58, 14.97, 17.3], [5.46, 11.71, 18.46], [6.24, 14.24, 18.46], [8.59, 13.52, 19.59], [7.8, 11.0, 19.59], [6.24, 12.79, 20.75], [5.46, 10.26, 20.75], [8.59, 12.07, 21.87], [7.8, 14.59, 21.87], [5.45, 13.87, 23.05], [6.26, 11.35, 23.05], [3.92, 2.7, 12.69]], "top_of_the_easiest_route_A": [[0.76, 2.33, 0.0], [1.58, 4.86, 0.0], [3.11, 3.06, 1.25], [3.92, 0.54, 1.25], [3.11, 3.06, 24.13], [3.92, 0.54, 24.13], [0.76, 7.38, 0.0], [1.58, 9.9, 0.0], [3.11, 8.11, 1.25], [3.92, 5.59, 1.25], [3.11, 8.11, 24.13], [3.92, 5.59, 24.13], [5.45, 7.38, 0.0], [6.26, 9.9, 0.0], [7.79, 8.11, 1.25], [8.6, 5.59, 1.25], [7.79, 8.11, 24.13], [8.6, 5.59, 24.13], [5.45, 12.43, 0.0], [6.26, 14.95, 0.0], [7.79, 13.16, 1.25], [8.6, 10.64, 1.25], [7.79, 13.16, 24.13], [8.6, 10.64, 24.13], [1.58, 1.25, 2.33], [0.77, 3.78, 2.33], [3.92, 1.98, 3.5], [3.13, 4.5, 3.51], [1.57, 2.7, 4.63], [0.8, 0.18, 4.63], [3.92, 3.44, 5.78], [3.14, 0.92, 5.78], [0.8, 1.64, 6.92], [1.59, 4.16, 6.9], [3.15, 2.36, 8.07], [3.94, 4.9, 8.02], [0.8, 3.11, 9.16], [1.6, 0.57, 9.18], [3.92, 1.29, 10.35], [3.23, 3.88, 10.25], [3.88, 2.69, 12.65], [3.1, 0.17, 12.68], [1.51, 1.94, 13.88], [0.73, 4.45, 13.82], [3.08, 3.77, 15.0], [3.89, 1.25, 15.01], [0.75, 3.05, 16.14], [1.54, 0.53, 16.21], [3.1, 2.34, 17.3], [3.88, 4.86, 17.31], [0.76, 1.6, 18.46], [1.54, 4.13, 18.46], [3.89, 3.42, 19.59], [3.1, 0.89, 19.59], [1.55, 2.68, 20.75], [0.77, 0.16, 20.75], [3.9, 1.97, 21.87], [3.11, 4.49, 21.87], [0.76, 3.77, 23.05], [1.58, 1.25, 23.06], [1.58, 6.3, 2.33], [0.77, 8.82, 2.33], [3.92, 7.03, 3.51], [3.13, 9.55, 3.51], [1.57, 7.75, 4.63], [0.79, 5.23, 4.63], [3.92, 8.49, 5.79], [3.14, 5.97, 5.78], [0.81, 6.68, 6.93], [1.58, 9.22, 6.95], [3.14, 7.41, 8.07], [3.93, 9.92, 8.07], [0.79, 8.14, 9.21], [1.56, 5.62, 9.24], [3.93, 6.35, 10.36], [3.1, 8.85, 10.38], [1.57, 7.04, 11.43], [0.85, 9.6, 11.49], [3.92, 7.75, 12.69], [3.06, 5.18, 12.66], [1.55, 7.01, 13.93], [0.75, 9.53, 13.96], [3.08, 8.82, 15.02], [3.88, 6.28, 14.99], [0.75, 8.09, 16.19], [1.53, 5.56, 16.15], [3.09, 7.38, 17.3], [3.88, 9.91, 17.31], [0.76, 6.65, 18.46], [1.54, 9.18, 18.47], [3.89, 8.46, 19.59], [3.1, 5.94, 19.59], [1.55, 7.73, 20.75], [0.77, 5.2, 20.75], [3.9, 7.01, 21.87], [3.11, 9.54, 21.87], [0.76, 8.82, 23.05], [1.58, 6.29, 23.06], [6.27, 6.3, 2.33], [5.45, 8.82, 2.33], [8.6, 7.02, 3.51], [7.81, 9.55, 3.51], [6.26, 7.75, 4.63], [5.48, 5.23, 4.63], [8.6, 8.5, 5.79], [7.82, 5.97, 5.79], [5.49, 6.68, 6.92], [6.27, 9.21, 6.92], [7.84, 7.42, 8.07], [8.61, 9.93, 8.08], [5.52, 8.14, 9.21], [6.3, 5.63, 9.21], [8.66, 6.34, 10.4], [7.86, 8.87, 10.39], [6.28, 7.05, 11.45], [5.45, 9.57, 11.45], [8.48, 7.76, 12.77], [7.78, 5.23, 12.71], [6.21, 7.0, 13.96], [5.42, 9.54, 13.94], [7.75, 8.84, 15.03], [8.56, 6.29, 15.03], [5.43, 8.1, 16.2], [6.22, 5.57, 16.19], [7.78, 7.38, 17.32], [8.57, 9.9, 17.3], [5.44, 6.65, 18.47], [6.23, 9.18, 18.47], [8.57, 8.47, 19.59], [7.79, 5.94, 19.59], [6.23, 7.73, 20.75], [5.45, 5.2, 20.76], [8.58, 7.01, 21.87], [7.79, 9.54, 21.87], [5.44, 8.82, 23.05], [6.26, 6.29, 23.06], [6.27, 11.35, 2.33], [5.45, 13.87, 2.33], [8.6, 12.08, 3.51], [7.81, 14.6, 3.51], [6.26, 12.8, 4.63], [5.48, 10.27, 4.63], [8.61, 13.53, 5.8], [7.82, 11.01, 5.8], [5.48, 11.72, 6.91], [6.27, 14.25, 6.91], [7.84, 12.46, 8.08], [8.61, 15.0, 8.08], [5.48, 13.19, 9.19], [6.25, 10.66, 9.22], [8.64, 11.4, 10.39], [7.82, 13.9, 10.37], [6.25, 12.1, 11.45], [5.47, 14.63, 11.44], [8.6, 12.81, 12.67], [7.76, 10.3, 12.71], [6.23, 12.06, 13.94], [5.42, 14.58, 13.92], [7.76, 13.87, 15.01], [8.59, 11.34, 15.0], [5.42, 13.15, 16.19], [6.22, 10.63, 16.2], [7.78, 12.43, 17.31], [8.56, 14.95, 17.31], [5.44, 11.7, 18.47], [6.22, 14.22, 18.47], [8.57, 13.51, 19.59], [7.79, 10.99, 19.59], [6.23, 12.78, 20.76], [5.45, 10.25, 20.75], [8.58, 12.06, 21.87], [7.8, 14.58, 21.87], [5.44, 13.86, 23.05], [6.26, 11.34, 23.06], [1.37, 3.09, 11.65]]}, "run_times": ["search for forms and paths on the learned potential PET-MAD, 16 runs (95 to 176 atoms): 1 to 2,292 s each on 8 vCPUs (AMD EPYC, AMD EPYC 9755, Intel Xeon).", "search for forms and paths on the learned potential PET-MAD, 2 runs (175 to 177 atoms): 1,242 to 12,389 s each on 16 vCPUs (AMD EPYC 9755).", "force constants on the learned potential PET-MAD, from which DFT's optimiser starts, 19 runs (175 to 176 atoms): 58 to 322 s each on 8 vCPUs (AMD EPYC 9755).", "r²SCAN relaxations of forms, paths and saddles in the DFT code, 20 runs (175 to 176 atoms): 14 to 131 s each on one H100.", "r²SCAN single point, with a search for lower electronic states, in the DFT code, 21 runs (95 to 176 atoms): 33 to 101 s each on one H100.", "PBEsol stresses of the perfect crystal, for its lattice, in the DFT code (2 atoms): 13 s on 16 vCPUs (AMD EPYC).", "PBEsol single point, with a search for lower electronic states, in the DFT code, 6 runs (175 to 176 atoms): 27 to 43 s each on one H100.", "RPBE stresses of the perfect crystal, for its lattice, in the DFT code (2 atoms): 13 s on 16 vCPUs (AMD EPYC).", "RPBE single point, with a search for lower electronic states, in the DFT code, 7 runs (175 to 176 atoms): 27 to 30 s each on one H100.", "PBEsol single point, with a search for lower electronic states, in the DFT code (176 atoms): 31 s on one H200.", "r²SCAN relaxations of forms, paths and saddles in the DFT code, 14 runs (95 to 96 atoms): 239 to 916 s each on 8 vCPUs (AMD EPYC 9755).", "PBEsol single point, with a search for lower electronic states, in the DFT code, 5 runs (95 to 96 atoms): 238 to 627 s each on 8 vCPUs (AMD EPYC, AMD EPYC 9755).", "RPBE single point, with a search for lower electronic states, in the DFT code, 5 runs (95 to 96 atoms): 251 to 609 s each on 8 vCPUs (AMD EPYC, AMD EPYC 9755)."]}